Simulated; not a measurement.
{"series": "Ions by the loss of Br from SnMe₄₋ₙBrₙ, in the gas", "what_changes": "the number of Me ligands that Br replaces, n", "about": "These values are gathered from the members' own records, and the series may have further members that aren't given here. A pair of members is compared in the methods that have both. The methods disagree on it if two put it in opposite orders, each by more than any stated margin, and it's otherwise too close to tell if one is within that margin. Signs are counted likewise. A percentage is null where the mean size is within the margin. Agreement between methods doesn't show that they're right.", "quantities": [{"quantity": "the threshold at 0 K of dissociative attachment, with the electron on what is lost, in eV", "methods_and_checks": ["A threshold is the least energy that an electron has to bring for the parts at rest, with no barrier or resonance calculated, and a negative one means that the step gives out energy. Single points in PySCF, in a triple-zeta basis with diffuse functions (quadruple zeta for CCSD(T)), on ωB97X-D3(BJ) structures, with a shared spin–orbit shift and, unless the value is vertical, zero-point energy. A member may never have been made. Each ion has the lowest form that any start reached. Other isomers weren't searched for, and may lie lower. Thresholds of attachment aren't checked against measurements."], "members": [{"member": "e⁻ + SnMe3Br → SnMe3 + Br⁻", "ωB97M-V": 0.42, "PBE0-D3(BJ)": 0.44, "r²SCAN-D4": 0.36, "B2GP-PLYP-D3(BJ)": 0.48, "CCSD(T)": 0.45}, {"member": "e⁻ + SnMe2Br2 → SnMe2Br + Br⁻", "ωB97M-V": 0.18, "PBE0-D3(BJ)": 0.2, "r²SCAN-D4": 0.12, "B2GP-PLYP-D3(BJ)": 0.24, "CCSD(T)": 0.22}, {"member": "e⁻ + SnMeBr3 → SnMeBr2 + Br⁻", "ωB97M-V": -0.1, "PBE0-D3(BJ)": -0.09, "r²SCAN-D4": -0.18, "B2GP-PLYP-D3(BJ)": -0.05, "CCSD(T)": -0.05}, {"member": "e⁻ + SnBr4 → SnBr3 + Br⁻", "ωB97M-V": -0.35, "PBE0-D3(BJ)": -0.36, "r²SCAN-D4": -0.44, "B2GP-PLYP-D3(BJ)": -0.31, "CCSD(T)": -0.29}], "agreement": {"margin": 0.05, "all methods": {"on_each_member's_sign": {"agree": 3, "disagree": 0, "too_close_to_tell": 1}, "on_each_pair's_order": {"agree": 6, "disagree": 0}}, "PBE0-D3(BJ) against ωB97M-V": {"on_each_member's_sign": {"agree": 4, "disagree": 0}, "on_each_pair's_order": {"agree": 6, "disagree": 0}, "mean_difference": 0.01, "mean_absolute_difference_as_percent_of_the_mean_size": 5.7, "mean_absolute_difference_in_changes_between_members_as_percent_of_their_mean_size": 3.9}, "r²SCAN-D4 against ωB97M-V": {"on_each_member's_sign": {"agree": 4, "disagree": 0}, "on_each_pair's_order": {"agree": 6, "disagree": 0}, "mean_difference": -0.0725, "mean_absolute_difference_as_percent_of_the_mean_size": 27.6, "mean_absolute_difference_in_changes_between_members_as_percent_of_their_mean_size": 4.2}, "B2GP-PLYP-D3(BJ) against ωB97M-V": {"on_each_member's_sign": {"agree": 3, "disagree": 0, "too_close_to_tell": 1}, "on_each_pair's_order": {"agree": 6, "disagree": 0}, "mean_difference": 0.0525, "mean_absolute_difference_as_percent_of_the_mean_size": 20.0, "mean_absolute_difference_in_changes_between_members_as_percent_of_their_mean_size": 2.7}, "CCSD(T) against ωB97M-V": {"on_each_member's_sign": {"agree": 3, "disagree": 0, "too_close_to_tell": 1}, "on_each_pair's_order": {"agree": 6, "disagree": 0}, "mean_difference": 0.045, "mean_absolute_difference_as_percent_of_the_mean_size": 17.1, "mean_absolute_difference_in_changes_between_members_as_percent_of_their_mean_size": 3.9}}}, {"quantity": "the threshold at 0 K of dissociative ionisation, in eV", "methods_and_checks": ["A threshold is the least energy that an electron has to bring for the parts at rest, with no barrier or resonance calculated, and a negative one means that the step gives out energy. Single points in PySCF, in a triple-zeta basis with diffuse functions (quadruple zeta for CCSD(T)), on ωB97X-D3(BJ) structures, with a shared spin–orbit shift and, unless the value is vertical, zero-point energy. A member may never have been made. Each ion has the lowest form that any start reached. Other isomers weren't searched for, and may lie lower. The check that follows covers only the members that are marked as within it. On 16 measured thresholds of dissociative ionisation (of halomethanes, three hydrides and three carbonyls), ωB97M-V is off by a mean of 0.25 eV (2.1%), which passes the limit of 3% that was set beforehand, as do its trends."], "members": [{"member": "e⁻ + SnMe3Br → SnMe3⁺ + Br + 2 e⁻", "ωB97M-V": 9.95, "PBE0-D3(BJ)": 9.99, "r²SCAN-D4": 10.09, "B2GP-PLYP-D3(BJ)": 10.01, "CCSD(T)": 10.07}, {"member": "e⁻ + SnMe2Br2 → SnMe2Br⁺ + Br + 2 e⁻", "ωB97M-V": 10.32, "PBE0-D3(BJ)": 10.35, "r²SCAN-D4": 10.42, "B2GP-PLYP-D3(BJ)": 10.35, "CCSD(T)": 10.4}, {"member": "e⁻ + SnMeBr3 → SnMeBr2⁺ + Br + 2 e⁻", "ωB97M-V": 10.71, "PBE0-D3(BJ)": 10.74, "r²SCAN-D4": 10.8, "B2GP-PLYP-D3(BJ)": 10.73, "CCSD(T)": 10.78}, {"member": "e⁻ + SnBr4 → SnBr3⁺ + Br + 2 e⁻", "ωB97M-V": 11.14, "PBE0-D3(BJ)": 11.17, "r²SCAN-D4": 11.22, "B2GP-PLYP-D3(BJ)": 11.15, "CCSD(T)": 11.19}], "agreement": {"margin": 0.05, "all methods": {"on_each_member's_sign": {"agree": 4, "disagree": 0}, "on_each_pair's_order": {"agree": 6, "disagree": 0}}, "PBE0-D3(BJ) against ωB97M-V": {"on_each_member's_sign": {"agree": 4, "disagree": 0}, "on_each_pair's_order": {"agree": 6, "disagree": 0}, "mean_difference": 0.0325, "mean_absolute_difference_as_percent_of_the_mean_size": 0.3, "mean_absolute_difference_in_changes_between_members_as_percent_of_their_mean_size": 0.8}, "r²SCAN-D4 against ωB97M-V": {"on_each_member's_sign": {"agree": 4, "disagree": 0}, "on_each_pair's_order": {"agree": 6, "disagree": 0}, "mean_difference": 0.103, "mean_absolute_difference_as_percent_of_the_mean_size": 1.0, "mean_absolute_difference_in_changes_between_members_as_percent_of_their_mean_size": 4.8}, "B2GP-PLYP-D3(BJ) against ωB97M-V": {"on_each_member's_sign": {"agree": 4, "disagree": 0}, "on_each_pair's_order": {"agree": 6, "disagree": 0}, "mean_difference": 0.03, "mean_absolute_difference_as_percent_of_the_mean_size": 0.3, "mean_absolute_difference_in_changes_between_members_as_percent_of_their_mean_size": 4.0}, "CCSD(T) against ωB97M-V": {"on_each_member's_sign": {"agree": 4, "disagree": 0}, "on_each_pair's_order": {"agree": 6, "disagree": 0}, "mean_difference": 0.08, "mean_absolute_difference_as_percent_of_the_mean_size": 0.8, "mean_absolute_difference_in_changes_between_members_as_percent_of_their_mean_size": 5.6}}}, {"quantity": "the threshold at 0 K of dissociative attachment, with the electron on what remains, in eV", "methods_and_checks": ["A threshold is the least energy that an electron has to bring for the parts at rest, with no barrier or resonance calculated, and a negative one means that the step gives out energy. Single points in PySCF, in a triple-zeta basis with diffuse functions (quadruple zeta for CCSD(T)), on ωB97X-D3(BJ) structures, with a shared spin–orbit shift and, unless the value is vertical, zero-point energy. A member may never have been made. Each ion has the lowest form that any start reached. Other isomers weren't searched for, and may lie lower. Thresholds of attachment aren't checked against measurements."], "members": [{"member": "e⁻ + SnMe3Br → SnMe3⁻ + Br", "ωB97M-V": 2.09, "PBE0-D3(BJ)": 2.23, "r²SCAN-D4": 2.18, "B2GP-PLYP-D3(BJ)": 2.15, "CCSD(T)": 2.08}, {"member": "e⁻ + SnMe2Br2 → SnMe2Br⁻ + Br", "ωB97M-V": 1.03, "PBE0-D3(BJ)": 1.19, "r²SCAN-D4": 1.17, "B2GP-PLYP-D3(BJ)": 1.1, "CCSD(T)": 1.04}, {"member": "e⁻ + SnMeBr3 → SnMeBr2⁻ + Br", "ωB97M-V": -0.05, "PBE0-D3(BJ)": 0.11, "r²SCAN-D4": 0.1, "B2GP-PLYP-D3(BJ)": 0.01, "CCSD(T)": -0.02}, {"member": "e⁻ + SnBr4 → SnBr3⁻ + Br", "ωB97M-V": -1.13, "PBE0-D3(BJ)": -1.01, "r²SCAN-D4": -1.01, "B2GP-PLYP-D3(BJ)": -1.11, "CCSD(T)": -1.1}], "agreement": {"margin": 0.05, "all methods": {"on_each_member's_sign": {"agree": 3, "disagree": 0, "too_close_to_tell": 1}, "on_each_pair's_order": {"agree": 6, "disagree": 0}}, "PBE0-D3(BJ) against ωB97M-V": {"on_each_member's_sign": {"agree": 3, "disagree": 0, "too_close_to_tell": 1}, "on_each_pair's_order": {"agree": 6, "disagree": 0}, "mean_difference": 0.145, "mean_absolute_difference_as_percent_of_the_mean_size": 13.5, "mean_absolute_difference_in_changes_between_members_as_percent_of_their_mean_size": 1.3}, "r²SCAN-D4 against ωB97M-V": {"on_each_member's_sign": {"agree": 3, "disagree": 0, "too_close_to_tell": 1}, "on_each_pair's_order": {"agree": 6, "disagree": 0}, "mean_difference": 0.125, "mean_absolute_difference_as_percent_of_the_mean_size": 11.6, "mean_absolute_difference_in_changes_between_members_as_percent_of_their_mean_size": 1.9}, "B2GP-PLYP-D3(BJ) against ωB97M-V": {"on_each_member's_sign": {"agree": 3, "disagree": 0, "too_close_to_tell": 1}, "on_each_pair's_order": {"agree": 6, "disagree": 0}, "mean_difference": 0.0525, "mean_absolute_difference_as_percent_of_the_mean_size": 4.9, "mean_absolute_difference_in_changes_between_members_as_percent_of_their_mean_size": 1.4}, "CCSD(T) against ωB97M-V": {"on_each_member's_sign": {"agree": 3, "disagree": 0, "too_close_to_tell": 1}, "on_each_pair's_order": {"agree": 6, "disagree": 0}, "mean_difference": 0.015, "mean_absolute_difference_as_percent_of_the_mean_size": 1.9, "mean_absolute_difference_in_changes_between_members_as_percent_of_their_mean_size": 1.3}}}]}